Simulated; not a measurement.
{"formula": "Ni3Pt3Al2", "space_group": "Pmmm", "property": "magnetic ground state among collinear orders", "method": {"name": "r²SCAN", "program": "dft", "known_error": "On metals of V to Ni other than oxides and halides in our tests, it told rightly whether a magnet has a net moment or is an antiferromagnet in 82 of 96, made strong magnets' net moments 14% too large on average, and gave moments to 13 of 22 that have no magnetic order. Its competing phases and elements may have used any of our builds. Put on one zero, their energies agreed within 0.13 meV per atom in nine of ten, but about one magnetic run in fifty ended in another state."}, "notes": ["The moments are spins alone, and a site's is that within a sphere whose radius is about 0.4 of its atom's shortest bond.", "A label such as Ni1 counts that element's sites, in the structure's order.", "The values with spin–orbit coupling rest on a further run, with no atom moved and the spins started along c. All the others leave it out.", "Moments that are too large can reverse the polarisation's sign, as they do in iron.", "In our tests r²SCAN made most magnetic metals' net moments too large, a few by over half. A weak moment can be several times too large, and even a large one may not be real."], "caution": "Some of these results are doubtful; see the notes after them.", "values": {"magnetic_order": "ferromagnetic", "kind_of_order_is_decided_in_this_method": true, "net_moment_μB_per_formula_unit": 1.74, "magnetisation_T": 0.2, "site_moments_μB": {"Ni1": 0.53, "Ni2": 0.59, "Pt1": 0.12, "Pt2": 0.13, "Pt3": 0.1}, "spin_polarisation_at_fermi_level_percent": -52, "with_spin_orbit": {"sizes_of_spin_moments_μB": {"Ni": 0.55}, "net_spin_moment_μB_per_formula_unit": 1.71}, "without_it_on_the_same_k_points": {"sizes_of_spin_moments_μB": {"Ni": 0.57}, "net_spin_moment_μB_per_formula_unit": 1.73}, "list_of_orders": [{"order": "parallel spins", "energy_meV_per_magnetic_atom": 0}, {"order": "spins opposed in none of the Ni1–Ni2 pairs at 2.57 Å, none of the Ni2–Ni2 pairs at 3.47 Å, all at 3.67 Å and none of the Ni1–Ni1 pairs at 3.84 Å", "energy_meV_per_magnetic_atom": 3.9}, {"order": "spins opposed in half of the Ni1–Ni2 pairs at 2.57 Å, none of the Ni2–Ni2 pairs at 3.47 Å, all at 3.67 Å and all of the Ni1–Ni1 pairs at 3.84 Å (0.2 to 0.5 μB on Ni)", "energy_meV_per_magnetic_atom": 41}]}, "structure": {"cell": {"a": 3.787, "b": 3.839, "c": 7.139}, "sites": [["Ni", "1a", 0, 0, 0], ["Ni", "2s", 0.5, 0, 0.2427], ["Pt", "1c", 0, 0, 0.5], ["Pt", "1f", 0.5, 0.5, 0], ["Pt", "1h", 0.5, 0.5, 0.5], ["Al", "2r", 0, 0.5, 0.2453]], "relaxed_in": "r²SCAN", "starting_structure": "a calculated one from the Alexandria database"}, "ground_state": {"method": "r²SCAN", "program": "dft", "energy_above_hull_meV_per_atom": 16}, "notes_on_the_results": {"notes": ["By their coarse meshes of k-points, the list's energies can be several meV off.", "The polarisation is averaged over about 0.1 eV, and is negative since it favours the minority spin.", "This is the lowest state found from 18 collinear starts. The list's distances and energies, per Ni, are from rougher runs with fewer k-points, on the structure relaxed from parallel spins. With the full k-points, and relaxed only where that promised a gain, the best other state lies 5.6 meV per Ni higher. The list leaves out further states, from +42 up."]}}